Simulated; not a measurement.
{"series": "Core levels after a step on several surfaces: MnCp₂ binds at X–H and loses Cp as CpH", "what_changes": "the surface", "about": "These values are gathered from the members' own records, and the series may have further members that aren't given here. A pair of members is compared in the methods that have both. The methods disagree on it if two put it in opposite orders, each by more than any stated margin, and it's otherwise too close to tell if one is within that margin. Signs are counted likewise. A percentage is null where the mean size is within the margin. Agreement between methods doesn't show that they're right.", "quantities": [{"quantity": "Mn 2p3/2 binding energy from the clean face's vacuum level, in eV", "methods_and_checks": ["Plane-wave PAW DFT in VASP 6.6.1, as the difference of total energies with and without a core hole, corrected on a surface for the hole's periodic images. Each functional takes the same structure, which r²SCAN+rVV10 in our DFT code relaxed, mostly from a learned potential's proposal. Each element's binding energies are tied to one measured line, so the functionals' agreement on their size shows little, and it's their changes between members that test them. The runs have a frozen core, and on our test molecules r²SCAN's 2p shifts of Al, Si, P and S were on average 6 to 7% larger than all-electron PySCF's, by up to 0.6 eV, and some metals' were off by as large a share or more. A small shift whose initial- and final-state parts nearly cancel can be off by a larger one. A member with unlike atoms of an element gives the sort that its note names. Unless the quantity names an element, that atom can be of another element from one member to the next, as the one that binds comes first. Outside metals each face has its own zero, its vacuum level, so a change of binding energy between faces includes that of their potentials, and spectra wouldn't show it as it stands. Members can differ in their site and coverage, and their own records have the known errors."], "members": [{"member": "Si(100)-(2×1), with one H on each dimer atom", "note": "2p3/2 of Mn in C5H5Mn, bonded to 5 C, and to Si of the surface; its own record has a doubt; its sort is unchecked against measurements. Its energy was slow to settle, probably as electrons drifted into a level that the hole pulls down, so every functional's value may include some or all of that transfer.", "PBEsol": 645.13}, {"member": "α-cristobalite SiO₂(101) with 4.9 single silanols per nm²", "note": "2p3/2 of Mn in C5H5Mn, bonded to 5 C, and to 2 O of the surface; its own record has a doubt; its sort is unchecked against measurements. Its energy was slow to settle, probably as electrons drifted into a level that the hole pulls down, so every functional's value may include some or all of that transfer.", "HSE06": 646.57, "PBEsol": 646.23}]}, {"quantity": "C 1s binding energy from the clean face's vacuum level, in eV", "methods_and_checks": ["Plane-wave PAW DFT in VASP 6.6.1, as the difference of total energies with and without a core hole, corrected on a surface for the hole's periodic images. Each functional takes the same structure, which r²SCAN+rVV10 in our DFT code relaxed, mostly from a learned potential's proposal. Each element's binding energies are tied to one measured line, so the functionals' agreement on their size shows little, and it's their changes between members that test them. The runs have a frozen core, and on our test molecules r²SCAN's 2p shifts of Al, Si, P and S were on average 6 to 7% larger than all-electron PySCF's, by up to 0.6 eV, and some metals' were off by as large a share or more. A small shift whose initial- and final-state parts nearly cancel can be off by a larger one. A member with unlike atoms of an element gives the sort that its note names. Unless the quantity names an element, that atom can be of another element from one member to the next, as the one that binds comes first. Outside metals each face has its own zero, its vacuum level, so a change of binding energy between faces includes that of their potentials, and spectra wouldn't show it as it stands. Members can differ in their site and coverage, and their own records have the known errors."], "members": [{"member": "Si(100)-(2×1), with one H on each dimer atom", "note": "1s of C in C5H5Mn, bonded to H, 2 C and Mn; its sort is unchecked against measurements", "r²SCAN": 289.68, "HSE06": 289.74, "PBEsol": 289.74}, {"member": "α-cristobalite SiO₂(101) with 4.9 single silanols per nm²", "note": "1s of C in C5H5Mn, bonded to H, 2 C and Mn; its sort is unchecked against measurements", "r²SCAN": 289.71, "HSE06": 289.76, "PBEsol": 289.84}], "agreement": {"margin": 0.1, "all methods": {"on_each_member's_sign": {"agree": 2, "disagree": 0}, "on_each_pair's_order": {"agree": 0, "disagree": 0, "too_close_to_tell": 1}}, "HSE06 against r²SCAN": {"on_each_member's_sign": {"agree": 2, "disagree": 0}, "on_each_pair's_order": {"agree": 0, "disagree": 0, "too_close_to_tell": 1}, "mean_difference": 0.055, "mean_absolute_difference_as_percent_of_the_mean_size": 0.0, "mean_absolute_difference_in_changes_between_members_as_percent_of_their_mean_size": null}, "PBEsol against r²SCAN": {"on_each_member's_sign": {"agree": 2, "disagree": 0}, "on_each_pair's_order": {"agree": 0, "disagree": 0, "too_close_to_tell": 1}, "mean_difference": 0.095, "mean_absolute_difference_as_percent_of_the_mean_size": 0.0, "mean_absolute_difference_in_changes_between_members_as_percent_of_their_mean_size": null}}}, {"quantity": "shift from the substrate's own line, of a surface atom that the species has changed, in eV", "methods_and_checks": ["Plane-wave PAW DFT in VASP 6.6.1, as the difference of total energies with and without a core hole, corrected on a surface for the hole's periodic images. Each functional takes the same structure, which r²SCAN+rVV10 in our DFT code relaxed, mostly from a learned potential's proposal. Each element's binding energies are tied to one measured line, so the functionals' agreement on their size shows little, and it's their changes between members that test them. The runs have a frozen core, and on our test molecules r²SCAN's 2p shifts of Al, Si, P and S were on average 6 to 7% larger than all-electron PySCF's, by up to 0.6 eV, and some metals' were off by as large a share or more. A small shift whose initial- and final-state parts nearly cancel can be off by a larger one. A member with unlike atoms of an element gives the sort that its note names. Unless the quantity names an element, that atom can be of another element from one member to the next, as the one that binds comes first. Outside metals each face has its own zero, its vacuum level, so a change of binding energy between faces includes that of their potentials, and spectra wouldn't show it as it stands. Members can differ in their site and coverage, and their own records have the known errors."], "members": [{"member": "Si(100)-(2×1), with one H on each dimer atom", "note": "2p3/2 of surface Si bonded to 3 Si, and to Mn of the species; its sort is unchecked against measurements", "r²SCAN": -0.28, "HSE06": -0.27, "PBEsol": -0.26}, {"member": "α-cristobalite SiO₂(101) with 4.9 single silanols per nm²", "note": "1s of surface O bonded to Si, and to Mn of the species; its sort is unchecked against measurements", "r²SCAN": -1.77, "HSE06": -1.79, "PBEsol": -1.63}], "agreement": {"margin": 0.1, "all methods": {"on_each_member's_sign": {"agree": 2, "disagree": 0}, "on_each_pair's_order": {"agree": 1, "disagree": 0}}, "HSE06 against r²SCAN": {"on_each_member's_sign": {"agree": 2, "disagree": 0}, "on_each_pair's_order": {"agree": 1, "disagree": 0}, "mean_difference": -0.005, "mean_absolute_difference_as_percent_of_the_mean_size": 1.5, "mean_absolute_difference_in_changes_between_members_as_percent_of_their_mean_size": 2.0}, "PBEsol against r²SCAN": {"on_each_member's_sign": {"agree": 2, "disagree": 0}, "on_each_pair's_order": {"agree": 1, "disagree": 0}, "mean_difference": 0.08, "mean_absolute_difference_as_percent_of_the_mean_size": 7.8, "mean_absolute_difference_in_changes_between_members_as_percent_of_their_mean_size": 8.1}}}]}